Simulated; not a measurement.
{"step": "CH3C(O)CHCHCHC* → CH2C(O)CHCHCHC* + H*", "face": "Rh(211)", "about": "Part of a network of reactions for the thermal atomic layer deposition of Rh on itself. The slab was cut from the crystal at rev-vdW-DF2's lattice (a = 3.811 Å), and is 8.4 Å thick, with its lowest 50% of atoms held. It has (111) terraces three atoms wide, between (100) steps. In rev-vdW-DF2's tests of this slab with Cl, CO and an adatom, a finer k-mesh than the energies' moved an energy of adsorption by up to 0.02 eV (1.3%), a wider cell (where the site was the same) by 0.006 eV (0.4%), and more held layers by 0.03 eV (1.7%), where the percentages are of those energies' mean size. The clean slab has no moment in rev-vdW-DF2, but r²SCAN+rVV10 has a magnetic state that is 2 meV an atom lower, which isn't used.", "method": "Plane-wave PAW DFT in our DFT code. rev-vdW-DF2 made the structures and vibrations, from starts that learned potentials proposed, and r²SCAN+rVV10, optB88-vdW and RPBE are single points on those structures. optB88-vdW is close kin to rev-vdW-DF2, so their agreement shows little, and RPBE has no dispersion, so it binds large fragments too weakly. A star marks what is adsorbed. Each fragment is alone in its cell on a clean face, where a film that grows is crowded and rough. Energies are electronic, with no zero-point energy unless they say so. The slab is Rh72, with its lowest 36 atoms held, in a cell of 1.07 nm² by 25 Å, with a dipole correction. Its k-mesh is 2×2 shifted for structures and 3×3 for energies, which are extrapolated from a Gaussian smearing of 0.2 eV. Each energy had a search for lower electronic states. rev-vdW-DF2's also tested for a magnet, and the other methods have spin only where it found one. Wavenumbers are with the slab held still, so by the reduced mass the stretch of a bond to one of its atoms is too low, by up to about half where that atom is much the lighter. Reactants and products are each at their lowest found, and apart, from runs that aren't among those timed here. Atoms count as bonded within 1.22 times the sum of their covalent radii plus 0.1 Å, and hollows of different stacking aren't told apart.", "search": "The learned potential PET-MAD began 18 scans and 40 guesses with the bonds half made, and refined the lowest, which it also tried at 24 other places. Another learned potential climbed from 32 copies of the lowest tops. DFT tried 4 of the lowest paths, and a lower one may exist. Moves between sites and conformers are taken to be faster than the step. One calculator jumped between all these structures, which is the likely cause of any warning on its trajectory's energy.", "known_errors": ["Against 15 barriers of small molecules on Ru, Rh, Ir and NiAl, derived from measurements (three are those of functionals that match molecular beams, one of them RPBE), the mean absolute error was 0.41 eV (46% of the mean size) in rev-vdW-DF2, 0.50 (55%) in r²SCAN+rVV10, 0.35 (39%) in optB88-vdW and 0.16 (18%) in RPBE. On average rev-vdW-DF2 put the 7 from the gas 0.56 eV (77%) too low, the 5 splittings on the surface 0.29 eV (31%) too low and the 3 recombinations 0.28 eV (22%) too high. In rev-vdW-DF2, 29 differences between them of over 0.2 eV (0.87 on average) were 58% off, and 86% had the right sign. So rev-vdW-DF2 missed our pass mark (0.2 eV and 25%, with differences under 50% off and 85% right in sign). RPBE met it. Trends between faces are barely tested. No measured case had a halogen, a precursor or a large ligand, or was on Mo or a silicide.", "A random 162 steps were searched again on PET-MAD alone, about three times as hard and from another seed. In rev-vdW-DF2 its top was over 0.1 eV lower (about 14% of a typical barrier) in 24, and that much higher in 11. Only 10 of the lower ones were converged saddles that lead to the products, and those were at most 0.5 eV lower.", "As a test of the program alone, VASP made r²SCAN+rVV10 single points on the same structures for 1099 steps of smaller fragments without spin. Its barriers differed from our DFT code's by a mean 0.004 eV (0.6% of their mean size), and by at most 0.03."], "outcome": "The top is a saddle that was converged on DFT's forces, with a negative curvature along its mode. DFT relaxations from its two sides gave the structures before and after it. Those could stop at 0.05 eV/Å, so either may be a shelf and no true minimum.", "top_above_the_reactants_eV": {"rev-vdW-DF2": 0.67, "r²SCAN+rVV10": 0.57, "optB88-vdW": 0.83, "RPBE": 1.15, "range": "0.58 eV, 72% of their mean size (0.26 eV without RPBE)"}, "reaction_energy_eV": {"rev-vdW-DF2": 0.02, "r²SCAN+rVV10": -0.11, "optB88-vdW": 0.14, "RPBE": 0.35, "range": "0.46 eV, 297% of their mean size (0.25 eV without RPBE)", "signs": "differ"}, "rates": {"about": "By transition-state theory, at kT/h over the highest in free energy of the top and the two sides, with no tunnelling, diffusion or count of equivalent paths. Where two fragments meet, a constant is per site, and is to be multiplied by both coverages. The adsorbate's atoms vibrate harmonically on a rigid slab, with imaginary modes and those under 50 cm⁻¹ raised to that, which understates the entropy of what is loosely bound.", "°C": [200, 300, 400], "forward": {"rev-vdW-DF2_zero_point_change_to_the_top_eV": -0.15, "rev-vdW-DF2_prefactor_over_the_top_at_300_°C_per_s": "4.2e+12", "log10_rate_constant_per_s": {"rev-vdW-DF2": [7.0, 8.0, 8.7], "r²SCAN+rVV10": [8.0, 8.9, 9.5], "optB88-vdW": [5.2, 6.6, 7.5], "RPBE": [1.9, 3.8, 5.1], "range": [6.1, 5.1, 4.4], "range_without_RPBE": [2.8, 2.3, 2.0]}}, "backward": {"rev-vdW-DF2_zero_point_change_to_the_top_eV": -0.01, "rev-vdW-DF2_prefactor_over_the_top_at_300_°C_per_s": "1.4e+13", "log10_rate_constant_per_s": {"rev-vdW-DF2": [6.2, 7.5, 8.4], "r²SCAN+rVV10": [5.9, 7.2, 8.1], "optB88-vdW": [5.8, 7.1, 8.0], "RPBE": [4.6, 6.1, 7.2], "range": [1.6, 1.4, 1.2], "range_without_RPBE": [0.4, 0.4, 0.4]}}}, "in_rev-vdW-DF2": {"apart": {"CH3C(O)CHCHCHC*": "C to 3 Rh; C to 1 Rh (×4); O to 1 Rh", "CH2C(O)CHCHCHC*": "C to 4 Rh; C to 1 Rh (×5); O to 1 Rh", "H*": "H to 2 Rh"}, "along_the_path": {"before": {"eV_against_the_top_on_the_structures_mesh": -0.68, "parting_C9–H10_Å": 1.1, "bonded": "C to 4 Rh; C to 1 Rh (×4); O to 2 Rh"}, "top": {"eV_against_the_top_on_the_structures_mesh": 0.0, "parting_C9–H10_Å": 1.49, "bonded": "C to 4 Rh; C to 1 Rh (×5); H to 1 Rh; O to 1 Rh"}, "after": {"eV_against_the_top_on_the_structures_mesh": -0.76, "parting_C9–H10_Å": 2.71, "bonded": "C to 4 Rh; C to 1 Rh (×5); H to 3 Rh; O to 2 Rh"}}, "at_the_top": {"bonds_to_the_slab_Å": {"C1–Rh(s)": [2.12, 2.13, 2.13, 2.17], "C2–Rh(s)": [2.22], "C4–Rh(s)": [2.21], "C6–Rh(s)": [2.15], "C8–Rh(s)": [2.28], "C9–Rh(s)": [2.26], "H10–Rh(s)": [1.61], "O13–Rh(s)": [2.11]}, "own_bonds_Å": {"C1–C2": 1.47, "C2–C4": 1.44, "C4–C6": 1.46, "C6–C8": 1.44, "C8–C9": 1.5, "C8–O13": 1.33}, "bader_charge_e": -0.79, "bader_charges_e": {"C1": -0.39, "C2": -0.06, "C4": -0.06, "C6": -0.09, "C8": 0.6, "C9": -0.1, "O13": -1.02}, "work_function_eV": {"clean": 5.15, "with_it": 4.67}, "d_band_centre_of_the_bonded_atoms_when_clean_eV": -1.77, "largest_move_of_a_slab_atom_Å": 0.23, "wavenumbers_cm-1": "843i 82 146 180 202 283 302 338 354 370 376 409 444 496 557 630 655 792 805 832 871 887 949 1051 1086 1127 1133 1173 1283 1304 1311 1388 1412 1933 2945 2973 3012 3034 3049", "structure_Å": "C1 0.00 0.00 0.20; C2 0.61 0.99 1.09; H3 -0.08 1.64 1.64; C4 2.00 1.09 1.44; H5 2.27 1.85 2.18; C6 2.94 -0.01 1.26; H7 2.51 -1.02 1.26; C8 4.37 0.04 1.48; C9 5.14 -1.24 1.62; H10 5.53 -2.33 0.69; H11 6.03 -1.10 2.23; H12 4.49 -2.03 2.04; O13 5.02 1.18 1.73; Rh(s) 1.32 -0.43 -1.42; Rh(s) -0.73 1.28 -1.39; Rh(s) -2.07 -0.45 0.02; Rh(s) -0.03 -2.13 0.03; Rh(s) 1.69 2.11 -0.49; Rh(s) 3.75 0.36 -0.69; Rh(s) 5.84 -1.31 -0.53; Rh(s) 6.23 1.31 0.01"}}, "run_times": ["a search for a fragment's poses with the learned potential PET-MAD (85 atoms): 643 s on 16 vCPUs (AMD EPYC).", "a search for a step's saddles with the learned potential PET-MAD (85 atoms): 1,081 s on 16 vCPUs (Intel Xeon).", "rev-vdW-DF2 search for a saddle and its ends in our DFT code, with the learned potential PET-MAD choosing the steps, 2 runs (85 atoms): 440 to 856 s each on 16 vCPUs (AMD EPYC).", "rev-vdW-DF2 relaxation of a slab in our DFT code (72 atoms): 34 s on 16 vCPUs (AMD EPYC).", "rev-vdW-DF2 single point on a slab in our DFT code, with a search for lower electronic states, 3 runs (72 to 85 atoms): 25 to 420 s each on 16 vCPUs (AMD EPYC).", "r²SCAN+rVV10 single point on a slab in our DFT code, with a search for lower electronic states, 2 runs (72 to 85 atoms): 122 to 311 s each on 16 vCPUs (AMD EPYC, Intel Xeon).", "optB88-vdW single point on a slab in our DFT code, with a search for lower electronic states, 2 runs (72 to 85 atoms): 38 to 73 s each on 16 vCPUs (AMD EPYC, Intel Xeon).", "RPBE single point on a slab in our DFT code, with a search for lower electronic states, 2 runs (72 to 85 atoms): 29 to 99 s each on 16 vCPUs (AMD EPYC, Intel Xeon).", "searches for saddles and their ends with a learned potential, and not DFT (85 atoms): 16 s on one shared H100.", "rev-vdW-DF2 force constants of an adsorbate by finite differences in our DFT code, 3 runs (85 atoms): 453 to 945 s each on 16 vCPUs (AMD EPYC, Intel Xeon)."]}